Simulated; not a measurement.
{"formula": "Sr4AlNbO8", "space_group": "P2_1/c", "property": "point defect", "of": {"defect": "Li on Sr's site", "site": ["Sr", "4e", 0.2115, 0.2205, 0.5463]}, "method": {"name": "r²SCAN supercell at one k-point, searched from several starting structures in PBEsol, corrected for its size, and set against HSE06's band edges", "program": "VASP 6.6.1, with our DFT code for the band edges and the permittivity, and pydefect 0.10.1 for the correction", "known_error": "Twenty-four acceptors' levels were 0.26 eV from measured ones on average, and mostly too deep, and localised holes were up to 0.8 eV too deep; formation energies were 0.5 eV off for Schottky and Frenkel pairs, nearly all in halides, and a like calculation of neutral oxygen vacancies was 0.8 eV off."}, "notes": ["Only the nearest neighbours are listed, so longer bonds may be left out. In such a compound of Nb, HSE06's gap may be too wide as well as too narrow, and the levels' depths err with it. The edges' error also passes into the formation energies of charged states, and of those with a shallow or localised carrier.", "The remaining notes are on the crystal's structure and ground state.", "In a wide-gap oxide of Ti, V, Nb, Ta, Mo or W, the gap in r²SCAN is typically 0 to 15% below the measured edge of absorption, by our tests."], "caution": "Some of these results are doubtful; see the notes after them.", "structure": {"cell": {"a": 7.175, "b": 5.821, "c": 19.715, "beta": 97.55}, "sites": [["Sr", "4e", 0.0019, 0.2499, 0.3651], ["Sr", "4e", 0.2115, 0.2205, 0.5463], ["Sr", "4e", 0.3611, 0.7162, 0.7906], ["Sr", "4e", 0.4738, 0.7516, 0.0966], ["Al", "4e", 0.2321, 0.7163, 0.4428], ["Nb", "4e", 0.1609, 0.2406, 0.7111], ["O", "4e", 0.0026, 0.5108, 0.7442], ["O", "4e", 0.049, 0.7099, 0.8747], ["O", "4e", 0.1604, 0.699, 0.0219], ["O", "4e", 0.2526, 0.0844, 0.9431], ["O", "4e", 0.2885, 0.0333, 0.1617], ["O", "4e", 0.2964, 0.5097, 0.1786], ["O", "4e", 0.3212, 0.2239, 0.2948], ["O", "4e", 0.439, 0.6589, 0.9216]], "relaxed_in": "r²SCAN", "starting_structure": "a calculated one from the Materials Project"}, "values": {"host_band_gap_eV": 4.61, "stable_charges": [0, -1], "further_charges_may_be_stable": true, "transition_levels": [{"charges": "0/-1", "above_valence_band_eV": 1.27, "below_conduction_band_eV": 3.33, "kind": "hole localised at the defect"}], "formation_energy_with_fermi_level_at_valence_band_top_eV": {"+1": 2.21, "0": 1.71, "-1": 2.99}, "formation_energy_with_fermi_level_in_mid_gap_eV": 0.68, "growth_for_these_energies": {"favours_the_defect": "most", "chemical_potentials_from_elements_at_0_K_eV": {"Li": -2.54, "Sr": -4.85}, "in_equilibrium_with": ["O₂ gas at 1000 K and 1 bar", "solid SrO from the Materials Project", "solid Sr₂AlNbO₆ from the Materials Project", "solid LiSr₂AlO₄ from our own calculations", "solid LiSr₃NbO₆ from the Materials Project"]}, "unpaired_electrons": {"0": 1, "-1": 0}, "capture_of_a_carrier": {"charge_before": 0, "captures": "electron", "zero_phonon_line_eV": 3.33, "relaxation_energy_eV": 1.2, "mean_phonon_energy_meV": 60, "huang_rhys_factor": 20.1, "classical_barrier_to_nonradiative_capture_eV": 0.95, "emission_peak_if_radiative_eV": 2.13, "emission_width_at_300_K_eV": 0.7}}, "ground_state": {"method": "r²SCAN", "program": "our DFT code", "energy_above_hull_meV_per_atom": 5, "magnetic_order": "none"}, "notes_on_the_results": {"notes": ["Charges from +3 to −1 were calculated, in a supercell of 112 atoms whose images lie 9.2 Å apart. There, at one mean-value k-point, away from Γ, VASP relaxed 16 defect structures with PBEsol, and then, with r²SCAN, the best at each charge that the defect held. A relaxation stops, often at its first step in the second functional, once it is predicted to gain under 4 meV more in the first or 8 meV in the second, and that gain is counted. One that runs out of steps may have up to 50 meV left. The size correction (after Kumagai and Oba) uses a static permittivity of 16 to 43 by axis. Of three sites it is on the one that is lowest at a charge of −1, by 0.07 and 0.08 eV in PBEsol. Its other charges were started only there, and on another site its levels may differ. Of the four sites that Sr has, only three were calculated.", "Aligned by the mean electrostatic potential, HSE06's valence-band top lies 0.76 eV below r²SCAN's, and its conduction-band bottom 0.30 eV above r²SCAN's, whose gap is 3.54 eV with the supercell's settings. Unless it is said below, a deep level stays put while those edges move, so its depth changes by that edge's shift.", "At the level (0/−1) the hole is localised on a single O (one with 1 Al and 3 Sr neighbours). Its energy is taken from the orbital that it empties, in the distorted cell with that orbital filled, since r²SCAN would spread it out, and moves with the valence-band top from r²SCAN to HSE06. It isn't known whether the defect can turn positive, since no starting structure put a second hole into the first one's distortion.", "At a charge of −1, it has 4 O at 2.02 to 2.38 Å, where Sr had 6 O at 2.38 to 2.83 Å (of which 2 O are now 3.37 to 3.67 Å away), and lies 0.8 Å off the site. At a charge of 0 the defect has the localised hole. 78% of its orbital is on one O, with 11% on another O nearby. The first O's bond to Al, of 1.73 Å, lengthens by 0.05 Å, and its 3 bonds to Sr, of 2.40 to 3.06 Å, lengthen by between 0.11 and 0.33 Å. The O moves 0.18 Å relative to those neighbours.", "At a charge of +1 it or the atoms near it can rearrange, but the best such structure that was found misses being stable by 0.50 eV where it comes nearest: it has 4 O at 1.95 to 2.26 Å, where Sr had 6 O at 2.38 to 2.83 Å (of which 2 O are now 3.33 to 3.45 Å away), and lies 0.8 Å off the site, and one O atom has moved 1.2 Å off its site, and two O have formed a bond of 1.57 Å.", "These energies put the crystal 5 meV per atom above its competing phases of other formulas, which is within the functional's error, so it is taken as level with them, which narrows the chemical potentials' range or fixes them.", "At a charge of 0 the defect can capture an electron from the conduction-band bottom, which frees 3.33 eV. The atoms then move, by 3.8 amu^½ Å in mass-weighted distance, and give 1.20 eV to phonons, so the emission peaks at 2.13 eV. Of that relaxation, 0.30 eV is the correction for the cell's size, mostly for the ions' polarisation beyond it. The motion and its forces are only those within the cell. By the forces that set off that motion, the phonons' mean energy is 60 meV, and so the Huang–Rhys factor is 20. That makes the band 0.63 eV wide at half its height in the cold, and 0.70 eV at 300 K. The two states' parabolas cross 0.95 eV up, which is the classical barrier to capture without light. Any error in HSE06's gap passes into these energies. Stiff modes rule the phonons' mean energy, so the Huang–Rhys factor is a lower bound. The electron is taken from its band's edge, though by this method it first traps itself in this crystal, by 0.65 eV, which would lower the zero-phonon line by as much. In our tests in GaN, this method's emission peaks were 0.15 to 0.9 eV too low.", "At a charge of +2, r²SCAN's own state would be stable. It is left out, since this method can't put a further hole's energy on the same footing as the trapped first one's, so the defect may well turn positive.", "These further numbers aren't settled. A state at a charge of +2 isn't counted, since this method can't put a further, loosely held hole on the same footing as the trapped first one. If it is counted, then by r²SCAN's own states, at +2, +1, 0 and −1, without the trapped one, (+2/0) lies 0.39 eV above the valence-band top.", "By this method a hole also traps itself in the perfect crystal, by 0.84 eV, so no more than the rest of its depth binds it to the defect.", "O₂ is taken as no richer than at 1000 K and 1 bar, and all else is at 0 K. With the Fermi level less than 1.62 eV below the conduction-band bottom its energy is below zero, so it would form until it had pushed the Fermi level back."]}, "run_times": {"this_property": ["Our DFT code, r²SCAN single point (56 atoms, 12 k-points): 9 s on 16 vCPUs (AMD EPYC).", "Our DFT code, HSE06 single point with band energies (56 atoms, 8 k-points, bands at 1 k-point): 3.5 min on 32 vCPUs (Intel Xeon).", "Our DFT code, r²SCAN single point with band energies (56 atoms, 24 k-points, bands at 4 k-points): 17 s on 16 vCPUs (AMD EPYC).", "Our DFT code, r²SCAN DFPT Γ-point phonons, permittivity and Born charges with their ground state (56 atoms, 12 k-points, further k-points of its own for the field's response): 4.1 min on 16 vCPUs (AMD EPYC).", "pydefect, finite-size charge corrections, 23 runs: 2 to 5 s each on 4 vCPUs, summing to 62 s.", "Its runs, timed or not, include those on the perfect crystal, and any on an element, but not those behind its hull of competing phases."]}}